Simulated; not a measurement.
{"fragment": "CH3CH2C(O)CHCHCCH", "formula": "C7H8O", "face": "Mo(110)", "about": "Part of a network of reactions for the thermal atomic layer deposition of Mo on itself. The slab was cut from the crystal at rev-vdW-DF2's lattice (a = 3.149 Å), and is 6.7 Å thick, with its lowest 50% of atoms held. In rev-vdW-DF2's tests of this slab with Cl, CO and an adatom, a finer k-mesh than the energies' moved an energy of adsorption by up to 0.03 eV (1.5%), a wider cell (where the site was the same) by 0.02 eV (0.8%), and more held layers by 0.02 eV (0.9%), where the percentages are of those energies' mean size. ", "method": "Plane-wave PAW DFT. rev-vdW-DF2 made the structures and vibrations, from starts that learned potentials proposed, and r²SCAN+rVV10, optB88-vdW and RPBE are single points on those structures. optB88-vdW is close kin to rev-vdW-DF2, so their agreement shows little, and RPBE has no dispersion, so it binds large fragments too weakly. A star marks what is adsorbed. Each fragment is alone in its cell on a clean face, where a film that grows is crowded and rough. Energies are electronic, with no zero-point energy unless they say so. The slab is Mo64, with its lowest 32 atoms held, in a cell of 1.12 nm² by 25 Å, with a dipole correction. Its k-mesh is 2×2 shifted for structures and 3×3 for energies, which are extrapolated from a Gaussian smearing of 0.2 eV. Each energy had a search for lower electronic states. rev-vdW-DF2's also tested for a magnet, and the other methods have spin only where it found one. Free molecules and solids were relaxed in rev-vdW-DF2 too, in cells and meshes of their own, and each method has one cutoff for them and the slab. Atoms count as bonded within 1.22 times the sum of their covalent radii plus 0.1 Å, and hollows of different stacking aren't told apart. Wavenumbers are with the slab held still, so by the reduced mass the stretch of a bond to one of its atoms is too low, by up to about half where that atom is much the lighter.", "search": "The learned potential PET-MAD relaxed 112 starts, which were made by docking it at random sites. It then tried 96 changes to the lowest. Another learned potential relaxed 144 more starts. DFT relaxed 5 of the proposed structures.", "known_errors": ["Against 9 binding energies of H, O and small molecules on Ru, Rh and Ir, derived from measurements, the mean absolute error was 0.33 eV (29% of the mean size) in rev-vdW-DF2, 0.49 (43%) in r²SCAN+rVV10, 0.33 (29%) in optB88-vdW and 0.29 (25%) in RPBE. In rev-vdW-DF2, all of them were too strong. RPBE's error is mostly that of NH₃ and two alkanes, which it binds too weakly or not at all. In rev-vdW-DF2, 7 differences between them of over 0.2 eV (0.61 on average) were 25% off, and 100% had the right sign. So rev-vdW-DF2 missed our pass mark (0.2 eV and 25%, with differences under 50% off and 85% right in sign). Trends between faces are barely tested. No measured case had a halogen, a precursor or a large ligand, or was on Mo or a compound.", "A random 75 early fragments were searched again, about three times as hard and from another seed. In rev-vdW-DF2 that found a state over 0.1 eV lower (3% of a mean formation energy) in 6 of them, by at most 0.8 eV. The larger ones among them had had about 50 to 65 starts on PET-MAD, where later ones have 112."], "adsorption_energy_eV": {"reaction": "CH3CH2C(O)CHCHCCH(g) → CH3CH2C(O)CHCHCCH*", "rev-vdW-DF2": -6.22, "r²SCAN+rVV10": -6.78, "optB88-vdW": -5.99, "RPBE": -4.14, "range": "2.64 eV, 46% of their mean size (0.79 eV without RPBE)", "signs": "agree"}, "formation_energy_eV": {"reaction": "7 CH4(g) + H2O(g) → CH3CH2C(O)CHCHCCH* + 11 H2(g)", "rev-vdW-DF2": 3.88, "r²SCAN+rVV10": 4.47, "optB88-vdW": 3.94, "RPBE": 6.69, "range": "2.81 eV, 59% of their mean size (0.59 eV without RPBE)", "signs": "agree"}, "desorption": {"about": "Whole, by detailed balance with an ideal gas, assuming that every collision sticks with no barrier, on 15 sites a nm². It may react sooner. The adsorbate's atoms vibrate harmonically on a rigid slab, with imaginary modes and those under 50 cm⁻¹ raised to that, which understates the entropy of what is loosely bound.", "°C": [200, 300, 400], "rev-vdW-DF2_zero_point_change_on_adsorbing_eV": -0.03, "free_energy_of_adsorption_at_10_Pa_eV": {"rev-vdW-DF2": [-4.64, -4.29, -3.96], "r²SCAN+rVV10": [-5.2, -4.85, -4.51], "optB88-vdW": [-4.41, -4.06, -3.72], "RPBE": [-2.56, -2.21, -1.87]}, "log10_rate_constant_per_s": {"rev-vdW-DF2": [-45.5, -33.9, -25.8], "r²SCAN+rVV10": [-51.5, -38.8, -30.0], "optB88-vdW": [-43.0, -31.9, -24.1], "RPBE": [-23.3, -15.6, -10.2], "range": [28.2, 23.2, 19.8], "range_without_RPBE": [8.5, 6.9, 5.9]}}, "in_rev-vdW-DF2": {"bonded": "C to 3 Mo (×2); C to 1 Mo (×2); C to 2 Mo; O to 3 Mo", "bonds_to_the_slab_Å": {"C1–Mo(s)": [2.22, 2.31, 2.34], "C3–Mo(s)": [2.12, 2.24, 2.42], "C4–Mo(s)": [2.21], "C6–Mo(s)": [2.48, 2.49], "C8–Mo(s)": [2.17], "O9–Mo(s)": [2.15, 2.23, 2.37]}, "own_bonds_Å": {"C1–C3": 1.42, "C3–C4": 1.45, "C4–C6": 1.47, "C6–C8": 1.47, "C8–O9": 1.43, "C8–C10": 1.5, "C10–C13": 1.53}, "bader_charge_e": -2.11, "bader_charges_e": {"C1": -0.57, "C3": -0.56, "C4": -0.13, "C6": -0.21, "C8": 0.25, "O9": -1.09, "C10": 0.07, "C13": 0.02}, "work_function_eV": {"clean": 4.84, "with_it": 4.14}, "d_band_centre_of_the_bonded_atoms_when_clean_eV": -0.21, "largest_move_of_a_slab_atom_Å": 0.1, "wavenumbers_cm-1": "71 85 131 145 212 224 261 272 300 315 335 426 433 452 507 523 537 576 704 731 754 777 830 898 945 988 1026 1044 1082 1101 1172 1205 1238 1303 1326 1356 1360 1416 1436 1446 2852 2876 2910 2930 2950 2987 3017 3026", "poses_and_their_eV_above_it_on_the_structures_mesh": [["C to 3 Mo (×2); C to 1 Mo (×2); C to 2 Mo; O to 3 Mo", 0.0], ["C to 3 Mo (×2); C to 1 Mo (×3); O to 3 Mo", 0.09], ["C to 3 Mo (×2); C to 1 Mo (×3); O to 3 Mo", 0.11], ["C to 3 Mo (×2); C to 1 Mo (×2); C to 2 Mo; O to 3 Mo", 0.17]], "structure_Å": "C1 0.00 0.00 1.64; H2 -0.38 0.26 2.64; C3 1.24 -0.68 1.55; C4 2.21 -1.54 2.20; H5 1.91 -2.40 2.80; C6 3.64 -1.21 2.06; H7 3.90 -0.18 2.36; C8 4.77 -2.13 2.16; O9 4.59 -3.41 1.54; C10 5.75 -2.15 3.30; H11 6.62 -2.76 2.99; H12 5.28 -2.69 4.15; C13 6.22 -0.77 3.77; H14 6.70 -0.22 2.94; H15 6.95 -0.88 4.58; H16 5.38 -0.16 4.14; Mo(s) -0.41 -1.64 0.06; Mo(s) -1.29 0.94 0.10; Mo(s) 1.42 0.98 0.06; Mo(s) 2.32 -1.64 -0.01; Mo(s) 5.08 -1.62 0.08; Mo(s) 3.22 -4.18 0.08; Mo(s) 6.04 -4.25 0.06"}, "run_times": ["a search for a fragment's poses with the learned potential PET-MAD (80 atoms): 919 s on 16 vCPUs (Intel Xeon).", "relaxations with a learned potential, and not DFT (80 atoms): 25 s on one shared H100.", "rev-vdW-DF2 relaxation of a slab, 6 runs (64 to 80 atoms): 29 to 755 s each on 16 vCPUs (AMD EPYC, Intel Xeon).", "rev-vdW-DF2 single point on a slab, with a search for lower electronic states, 4 runs (64 to 80 atoms): 20 to 679 s each on 16 vCPUs (AMD EPYC).", "r²SCAN+rVV10 single point on a slab, with a search for lower electronic states, 2 runs (64 to 80 atoms): 166 to 461 s each on 16 vCPUs (AMD EPYC, Intel Xeon).", "optB88-vdW single point on a slab, with a search for lower electronic states, 2 runs (64 to 80 atoms): 41 to 69 s each on 16 vCPUs (AMD EPYC).", "RPBE single point on a slab, with a search for lower electronic states, 2 runs (64 to 80 atoms): 45 to 66 s each on 16 vCPUs (AMD EPYC, Intel Xeon).", "rev-vdW-DF2 force constants of an adsorbate by finite differences in the DFT code, 3 runs (80 atoms): 584 to 914 s each on 16 vCPUs (AMD EPYC, Intel Xeon)."]}